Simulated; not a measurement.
{"formula": "Li2TeO3", "space_group": "P-1", "property": "band gap", "method": {"name": "HSE06, without phonons or spin–orbit coupling, but for the values that name the coupling", "program": "dft", "known_error": "In our tests on crystals other than halides to which it gave 4 to 6 eV, HSE06 missed 14 measured band gaps by 0.4 eV on average, nearly always too narrow, and 28 edges of absorption by as much, either way."}, "notes": ["HSE06's band edges were sought on its k-mesh, at points where the ground state's bands lie at or near their edges, and where its own levels pointed to a narrower gap. So a place that symmetry doesn't fix is usually taken from those bands, and is only rough.", "The change that spin–orbit coupling makes to the gap is from HSE06 made self-consistent with it.", "Coordinates of k are in the reciprocal axes of the conventional cell."], "structure": {"cell": {"a": 4.992, "b": 5.359, "c": 6.933, "alpha": 73.67, "beta": 84.41, "gamma": 62.46}, "sites": [["Li", "2i", 0.0248, 0.3693, 0.3611], ["Li", "2i", 0.3395, 0.7371, 0.366], ["Te", "2i", 0.3198, 0.8733, 0.8273], ["O", "2i", 0.0625, 0.235, 0.6601], ["O", "2i", 0.3145, 0.1081, 0.2153], ["O", "2i", 0.361, 0.6391, 0.6603]], "relaxed_in": "r²SCAN+rVV10", "starting_structure": "a calculated one from the Alexandria database"}, "values": {"band_gap_eV": 4.62, "gap_type": "indirect", "valence_top_at": "near k = (0.08, 0.08, 0.36)", "conduction_bottom_at": "zone-boundary point k = (0.5, 0.5, 0.5)", "least_direct_gap_eV": 4.8, "least_direct_gap_at": "near k = (0.46, 0.43, 0.42)", "band_gap_with_spin_orbit_eV": 4.62, "least_direct_gap_with_spin_orbit_eV": 4.79}, "ground_state": {"method": "r²SCAN+rVV10", "program": "dft", "energy_above_hull_meV_per_atom": 0, "band_gap_eV": 3.78, "band_gap_with_spin_orbit_eV": 3.77, "magnetic_order": "none"}, "run_times": {"this_property": ["HSE06 single point with band energies, 2 runs (12 atoms): 5 s (24 k-points, bands at 3 k-points) and 26 s (48 k-points, bands at 6 k-points) on 16 vCPUs.", "HSE06+SOC single point with band energies (12 atoms, 24 k-points, bands at 3 k-points): 73 s on 16 vCPUs (Intel Xeon).", "Together these used 28 vCPU-minutes."]}}